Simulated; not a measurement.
{"material": "amorphous As₃₄In₉Se₅₇", "nominal_atomic_percent": {"As": 34.0, "In": 9.0, "Se": 57.0}, "how_its_cells_were_made": "A learned potential (a NEP) cooled 6 melts of about 100 atoms (starting temperature 1200 K) at 0.7 K/ps, under 0.3 GPa, and another, PET-MAD, annealed them. VASP, in r²SCAN+rVV10 without spin, then relaxed each glass's atoms and volume at 0 K. The melts were cooled under a load, which was chosen to bring six trial glasses near their measured densities. So fast a quench leaves more disorder than a real glass has, and the composition may really crystallise or unmix.", "cell": "Number 3 of 6. One cell's values scatter about the glass's.", "atoms_in_the_cell": {"As": 33, "In": 9, "Se": 56}, "structure": {"method": "A learned potential's quench, last relaxed in r²SCAN+rVV10 by our DFT code.", "cubic_cell_side_angstrom": 14.135, "positions_angstrom": {"As": [[1.8, 13.05, 0.13], [0.61, 7.53, 10.79], [11.36, 6.02, 8.35], [13.44, 6.1, 5.37], [6.2, 5.81, 5.54], [10.66, 2.26, 0.51], [11.5, 3.63, 9.09], [2.97, 12.9, 12.04], [9.43, 13.53, 11.9], [2.95, 4.52, 1.02], [6.46, 7.61, 13.0], [12.57, 10.17, 1.83], [4.32, 9.5, 9.13], [8.49, 8.4, 2.63], [8.99, 10.83, 0.68], [3.31, 8.36, 0.31], [9.48, 5.45, 1.57], [7.89, 11.21, 4.64], [3.78, 9.25, 3.5], [9.27, 8.31, 9.39], [6.12, 13.93, 12.89], [0.57, 11.12, 2.77], [3.51, 13.17, 3.28], [5.8, 13.36, 2.33], [8.06, 3.19, 7.48], [1.5, 0.95, 7.59], [4.12, 6.88, 12.64], [2.19, 0.99, 1.46], [0.9, 4.69, 8.4], [13.02, 12.55, 12.72], [6.26, 10.03, 12.37], [12.89, 10.82, 6.41], [0.97, 7.51, 0.66]], "In": [[7.47, 0.05, 6.32], [9.35, 13.94, 2.99], [2.3, 10.74, 6.26], [0.66, 11.12, 9.74], [4.28, 3.13, 6.92], [12.04, 4.95, 2.82], [10.94, 11.62, 9.28], [0.58, 2.37, 4.44], [9.46, 5.66, 12.03]], "Se": [[7.16, 6.42, 11.05], [5.55, 9.09, 7.05], [10.2, 3.38, 11.02], [2.46, 2.82, 8.95], [7.38, 6.28, 2.41], [11.22, 7.2, 10.5], [12.34, 7.46, 3.71], [8.59, 3.69, 0.24], [13.55, 4.32, 10.23], [7.83, 1.27, 12.02], [10.09, 7.11, 14.12], [2.84, 1.29, 5.55], [0.64, 4.88, 3.65], [8.66, 10.32, 12.43], [5.44, 1.01, 0.76], [0.29, 9.35, 7.57], [6.91, 9.89, 1.57], [0.32, 12.21, 5.02], [9.6, 1.54, 6.68], [13.0, 12.64, 7.97], [6.38, 10.43, 9.97], [13.66, 2.07, 6.8], [5.35, 5.41, 7.72], [12.34, 10.64, 11.28], [4.28, 3.35, 2.79], [9.1, 13.34, 9.56], [7.79, 11.76, 6.96], [2.32, 6.34, 9.49], [11.81, 12.18, 0.73], [1.94, 9.4, 11.44], [1.32, 8.96, 3.58], [4.34, 0.66, 11.51], [6.16, 1.61, 7.99], [9.01, 6.4, 7.93], [10.22, 11.82, 4.16], [3.23, 11.62, 8.58], [4.05, 4.74, 4.69], [7.73, 3.98, 5.24], [3.58, 11.78, 1.23], [4.8, 4.8, 13.65], [14.13, 9.65, 0.03], [12.38, 3.89, 0.47], [10.45, 9.59, 7.74], [4.42, 11.84, 5.02], [8.05, 8.85, 4.96], [0.02, 0.77, 2.5], [6.99, 0.81, 3.86], [11.71, 4.44, 5.45], [0.59, 6.19, 12.82], [10.71, 1.97, 2.88], [11.77, 0.31, 11.94], [1.07, 13.57, 10.78], [8.45, 13.16, 0.67], [1.91, 2.68, 13.94], [3.65, 8.29, 5.84], [4.19, 7.2, 2.25]]}}, "density": {"method": "The volume that VASP's r²SCAN+rVV10 gave after the learned potential's quench.", "known_error": "It was about 4% under the measured density in 32 chalcogenide glasses and films.", "g_per_cm3": 4.66}, "thermal_conductivity": {"method": "Calculated by the harmonic theory of Allen and Feldman, in r²SCAN+rVV10 without spin, by our plane-wave PAW DFT code. That relaxed the cell's atoms again at its volume, to 0.003 eV/Å, and found its force constants by perturbation theory, at 300 eV and Γ. They were interpolated to 4×4×4 wavevectors, with the long-ranged forces of the Born charges. A mode's diffusivity sums its couplings to the others by the heat flux, and we gave that sum's delta function a Gaussian's standard deviation of 0.39 meV, which is four spacings of the lower half of the modes. The modes have Bose–Einstein statistics, and the structure is frozen at every temperature. Anharmonicity, the long free paths of sound waves, any electrons' heat and a film's interfaces are left out.", "known_error": "It usually reads low, and it failed its check on changes. For about 35 chalcogenide glasses and films at room temperature, it gave a median of about 0.75 of the measured value, and 0.6 to 1.15 for eight in ten. Most bulk selenides read about 0.7, as did Ge₂Sb₂Te₅, the best-measured film, while one laboratory's films and two Te-rich glasses mostly read high. It followed the changes among bulk Ge–Ga–Se glasses, but among like tellurides it did worse than assuming none. Other temperatures are unchecked, and many such glasses soften or crystallise below 600 K.", "at_300_k_w_per_m_k": 0.157, "along_x_y_and_z_at_300_k_w_per_m_k": [0.154, 0.14, 0.178], "by_temperature_w_per_m_k": {"100 K": 0.14, "150 K": 0.15, "200 K": 0.154, "250 K": 0.156, "300 K": 0.157, "400 K": 0.159, "500 K": 0.159, "600 K": 0.16}}, "dielectric_response": {"method": "Perturbation theory in r²SCAN+rVV10 by our DFT code, on one shifted k-point, with the ions' part from the harmonic modes at Γ. One soft mode can dominate that part in a cell.", "known_error": "These weren't checked against measurements, and defect levels in a quenched cell's gap can inflate them. In 99 chalcogenide cells the electronic constant was a median 6% above that of a method in VASP, and the static one 9%.", "electronic_dielectric_constant": 8.47, "static_dielectric_constant": 13.3, "mean_born_charges_e": {"As": 1.6, "In": 2.93, "Se": -1.41}}, "run_times": ["r²SCAN+rVV10 relaxation, perturbation theory with a field and Allen–Feldman sums in our DFT code (98 atoms): 1,018 s on 16 vCPUs (AMD EPYC)."]}